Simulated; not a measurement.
{"formula": "MnPd9In2", "space_group": "P4/mmm", "property": "electric field gradients and quadrupole couplings", "method": {"name": "r²SCAN", "program": "dft", "known_error": "In our tests on 74 crystals, none a known magnet or with a U, 83 quadrupole couplings lay typically 10% from the measured ones, but small ones can be far off, and in four salts with nearly degenerate d orbitals Fe's Mössbauer splittings were mostly 1.6 to 3 times too large."}, "notes": ["Spin–orbit coupling is left out, which can move the gradients at and beside In. In our tests it moved some heavy elements' by next to nothing, and Bi's in Bi₂Se₃ by over half.", "The gradients are those of the magnetic state, whose order, uneven filling of the orbitals or slight distortion can give a site a gradient or an asymmetry that the structure's symmetry forbids.", "The remaining notes are on the crystal's structure and ground state.", "r²SCAN can give a metal moments that are too large, or that the real one lacks, and can choose the wrong order."], "caution": "Some of these results are doubtful; see the notes after them.", "values": {"sites": null}, "structure": {"cell": {"a": 3.978, "c": 11.819}, "sites": [["Mn", "1a", 0, 0, 0], ["Pd", "1c", 0.5, 0.5, 0], ["Pd", "2e", 0, 0.5, 0.5], ["Pd", "2h", 0.5, 0.5, 0.3291], ["Pd", "4i", 0, 0.5, 0.1602], ["In", "2g", 0, 0, 0.3308]], "relaxed_in": "r²SCAN", "starting_structure": "a calculated one from the Alexandria database"}, "ground_state": {"method": "r²SCAN", "program": "dft", "energy_above_hull_meV_per_atom": 22, "magnetic_order": "antiferromagnetic"}, "notes_on_the_results": {"notes": ["The gradients are for atoms at rest. Vzz is the tensor's principal value of largest size, in 10²¹ V/m², and η its asymmetry. C_Q is the size of eQVzz/h, for ¹¹⁵In, which has spin 9/2 and Q = +772 mb (Stone, IAEA, INDC(NDS)-0833, 2021). A site's number counts its element's sites in the structure's order. None is given as a value, since a gradient at In didn't settle.", "The gradient at In didn't settle, since its Vzz of about +0.01 changes by 0.05 on a coarser mesh of k-points.", "Vzz at other sites: Mn +0.02, Pd1 −1.72, Pd2 −4.27, Pd3 −4.15, Pd4 −3.46.", "At another element's site that isn't called unsure, a coarser mesh of k-points may change the gradient by up to a quarter, or by 0.04 × 10²¹ V/m² where it is small."]}, "run_times": {"this_property": ["r²SCAN single point with electric field gradients, 2 runs (24 atoms, spin-polarised): 50 s (324 k-points) and 78 s (512 k-points) on 16 vCPUs (AMD EPYC)."]}}